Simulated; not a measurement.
{"layers_of": "PF3", "formula": "PF3", "series": "Only the coverage changes.", "face": "CoSi₂(111)", "about": "Part of a network of reactions for the thermal atomic layer deposition of CoSi2 on itself. The slab was cut from the crystal at rev-vdW-DF2's lattice (a = 5.349 Å), and is 10.7 Å thick, with its lowest 50% of atoms held and Si outermost. In rev-vdW-DF2 it had the lowest surface energy of 18 endings of 9 low-index faces that aren't polar, each in its smallest cell, at chemical potentials midway between those of the film's equilibria with its two neighbouring solids. In rev-vdW-DF2's tests of this slab with Cl, CO and an adatom, a finer k-mesh than the energies' moved an energy of adsorption by up to 0.02 eV (1.6%), a wider cell (where the site was the same) by 0.01 eV (1.2%), and more held layers by 0.09 eV (7.5%), where the percentages are of those energies' mean size.", "method": "Plane-wave PAW DFT in our DFT code. rev-vdW-DF2 made the structures and vibrations, from starts that learned potentials proposed, and r²SCAN+rVV10, optB88-vdW and RPBE are single points on those structures. optB88-vdW is close kin to rev-vdW-DF2, so their agreement shows little. RPBE has no dispersion, so it binds large fragments too weakly, to the slab and to each other. A star marks what is adsorbed. Energies are electronic, with no zero-point energy unless they say so. PET-MAD ran with D3 dispersion. The slab is Co36Si72, with its lowest 54 atoms held, in a cell of 1.12 nm² by 27.5 Å, with a dipole correction. Its k-mesh is 2×2 shifted for structures and 3×3 shifted for energies, which are extrapolated from a Gaussian smearing of 0.2 eV. Each energy had a search for lower electronic states. rev-vdW-DF2's also tested for a magnet, and the other methods have spin only where it found one. Each layer is the lowest that was found with every copy whole and touching the slab, and with no atom of the slab over about 1.8 Å from its site. It has to repeat with the cell, so an order that doesn't fit is missed. Copies may not come within bonding distance, of about 1.25 single bonds, except by metal, Si or B atoms, or as bare P. Nothing here tests a layer against breaking up, or against a compound of the film.", "known_errors": ["Against 9 binding energies of H, O and small molecules on Ru, Rh and Ir, derived from measurements, the mean absolute error was 0.33 eV (29% of the mean size) in rev-vdW-DF2, 0.49 (43%) in r²SCAN+rVV10, 0.33 (29%) in optB88-vdW and 0.29 (25%) in RPBE. In rev-vdW-DF2, all of them were too strong. RPBE's error is mostly that of NH₃ and two alkanes, which it binds too weakly or not at all. In rev-vdW-DF2, 7 differences between them of over 0.2 eV (0.61 on average) were 25% off, and 100% had the right sign. So rev-vdW-DF2 missed our pass mark (0.2 eV and 25%, with differences under 50% off and 85% right in sign). Trends between faces are barely tested. No measured case had a halogen, a precursor or a large ligand, or was on Mo or a compound.", "Against the 7 densest layers seen in vacuum on Ru and Rh, the mean absolute error was 0.10 of a layer (17% of the mean size) in rev-vdW-DF2, 0.14 (23%) in r²SCAN+rVV10, 0.10 (17%) in optB88-vdW and 0.08 (14%) in RPBE. Ours end where one more molecule binds by under 30 kT, partly at assumed temperatures, and Cl's and Br's were 56% and 31% too dense in rev-vdW-DF2, though slow sticking may limit the measured ones. Against 2 measured falls of binding with coverage on Ru, the mean absolute error was 0.18 eV (41% of the mean size) in rev-vdW-DF2, 0.15 (34%) in r²SCAN+rVV10, 0.18 (40%) in optB88-vdW and 0.07 (16%) in RPBE. So rev-vdW-DF2 met our pass mark (20% in the layers, and 0.2 eV and 50% in the falls). No measured case was of a large ligand, or on Mo or a compound.", "For 42 random fragments and faces, a search twice as long from another seed differed by 0.010 eV a copy on average over 216 counts (4% of their mean change with coverage), and 0.24 at worst, where no atom of the slab had moved by over 0.8 Å. Where one had, it was 0.037 eV a copy on average over 69 counts (11% of their mean change with coverage), and 0.23 at worst.", "In 54 random cases with no spin in the narrower cells, VASP's r²SCAN+rVV10 gave the changes in a copy's mean energy with coverage within 0.011 eV of this program's on average (2.4% of their mean size), and 0.05 eV at worst."], "search": "At each count the learned potential PET-MAD began 80 to 96 relaxations, of ordered and random arrangements and of changes to the lowest. Another learned potential also ranked the lowest, with short anneals. DFT relaxed up to 4 of each count, and a lower one may exist.", "reaction": "PF3(g) → PF3*", "how_to_read": "A further copy's energy is the mean for those added since the row before. Structures have z from the clean slab's highest atom. Only the last listed copy vibrates, with everything else still, and it needn't be a typical one.", "clean_face_in_rev-vdW-DF2": {"sides_Å": [[11.35, 0.0], [-5.67, 9.83]], "repeats_of_its_smallest_cell": 9, "work_function_eV": 5.15, "highest_atoms_Å": "Si 0.03 2.17 -1.44; Si -1.86 5.44 -1.44; Si -3.75 8.72 -1.44; Si 3.81 2.17 -1.44; Si 1.92 5.44 -1.44; Si 0.03 8.72 -1.44; Si 7.59 2.17 -1.44; Si 5.70 5.44 -1.44; Si 3.81 8.72 -1.44; Co 1.92 1.08 -0.68; Co 0.03 4.35 -0.68; Co -1.86 7.63 -0.68; Co 5.70 1.08 -0.68; Co 3.81 4.35 -0.68; Co 1.92 7.63 -0.68; Co 9.48 1.08 -0.68; Co 7.59 4.35 -0.68; Co 5.70 7.63 -0.68; Si 11.37 -0.01 0.00; Si 9.48 3.26 0.00; Si 7.59 6.54 0.00; Si 3.80 -0.01 0.00; Si 1.91 3.26 0.00; Si 0.02 6.54 0.00; Si 7.59 -0.01 0.00; Si 5.70 3.26 0.00; Si 3.80 6.54 0.00"}, "layers": [{"copies": 1, "per_nm²": 0.9, "each_further_copy_eV": {"rev-vdW-DF2": -1.23, "r²SCAN+rVV10": -1.69, "optB88-vdW": -1.17, "RPBE": -0.65, "range": "1.04 eV, 88% of their mean size (0.52 eV without RPBE)", "signs": "agree"}, "in_rev-vdW-DF2": {"copies_by_their_bonds": {"P to 1 Co": 1}, "bonds_to_the_slab_Å": {"P–Co": "2.08"}, "mean_bader_charge_e": -0.12, "work_function_eV": 5.24, "largest_move_of_a_slab_atom_Å": 0.38, "the_last_copy's_wavenumbers_cm-1": "62 62 68 204 208 208 350 350 492 809 810 810", "structure_Å": "F 5.68 6.27 2.57; P 5.68 7.64 1.78; F 6.86 8.33 2.57; F 4.49 8.32 2.57"}}, {"copies": 2, "per_nm²": 1.8, "each_further_copy_eV": {"rev-vdW-DF2": -1.17, "r²SCAN+rVV10": -1.67, "optB88-vdW": -1.11, "RPBE": -0.58, "range": "1.09 eV, 96% of their mean size (0.56 eV without RPBE)", "signs": "agree"}, "mean_of_all_copies_eV": {"rev-vdW-DF2": -1.2, "r²SCAN+rVV10": -1.68, "optB88-vdW": -1.14, "RPBE": -0.62}, "in_rev-vdW-DF2": {"copies_by_their_bonds": {"P to 1 Co": 2}, "bonds_to_the_slab_Å": {"P–Co": "2.07"}, "to_the_nearest_other_copy_Å": "4.65", "mean_bader_charge_e": -0.11, "work_function_eV": 5.28, "largest_move_of_a_slab_atom_Å": 0.38, "the_last_copy's_wavenumbers_cm-1": "62 62 69 208 208 208 349 350 494 808 810 810", "structure_Å": "F 1.88 -0.27 2.56; P 1.88 1.10 1.77; F 0.70 1.78 2.56; F 3.07 1.78 2.56; F 1.89 6.28 2.56; P 1.89 7.65 1.77; F 0.70 8.33 2.56; F 3.07 8.33 2.56"}}, {"copies": 3, "per_nm²": 2.7, "each_further_copy_eV": {"rev-vdW-DF2": -1.07, "r²SCAN+rVV10": -1.58, "optB88-vdW": -1.02, "RPBE": -0.48, "range": "1.10 eV, 106% of their mean size (0.56 eV without RPBE)", "signs": "agree"}, "mean_of_all_copies_eV": {"rev-vdW-DF2": -1.16, "r²SCAN+rVV10": -1.65, "optB88-vdW": -1.1, "RPBE": -0.57}, "in_rev-vdW-DF2": {"copies_by_their_bonds": {"P to 1 Co": 3}, "bonds_to_the_slab_Å": {"P–Co": "2.06"}, "to_the_nearest_other_copy_Å": "4.65", "mean_bader_charge_e": -0.1, "work_function_eV": 5.29, "largest_move_of_a_slab_atom_Å": 0.38, "the_last_copy's_wavenumbers_cm-1": "61 61 66 208 208 209 349 350 494 809 812 812", "structure_Å": "F -1.91 6.29 2.56; P -1.91 7.66 1.76; F -0.73 8.34 2.56; F -3.10 8.34 2.56; F 2.58 5.06 2.56; P 3.76 4.38 1.76; F 3.76 3.01 2.56; F 4.95 5.07 2.56; F 8.25 1.79 2.56; P 9.44 1.10 1.76; F 10.62 1.79 2.56; F 9.44 -0.26 2.56"}}, {"copies": 4, "per_nm²": 3.6, "each_further_copy_eV": {"rev-vdW-DF2": -0.34, "r²SCAN+rVV10": -0.79, "optB88-vdW": -0.35, "RPBE": 0.52, "range": "1.31 eV, 262% of their mean size (0.45 eV without RPBE)", "signs": "differ, but only by RPBE's"}, "mean_of_all_copies_eV": {"rev-vdW-DF2": -0.95, "r²SCAN+rVV10": -1.43, "optB88-vdW": -0.91, "RPBE": -0.3}, "in_rev-vdW-DF2": {"copies_by_their_bonds": {"P to 1 Co and 1 Si": 3, "P to 1 Co": 1}, "bonds_to_the_slab_Å": {"P–Co": "2.06 to 2.08", "P–Si": "2.83"}, "to_the_nearest_other_copy_Å": "2.69", "mean_bader_charge_e": -0.1, "work_function_eV": 5.26, "largest_move_of_a_slab_atom_Å": 0.52, "the_last_copy_is_bonded": "P to 1 Co and 1 Si", "the_last_copy's_wavenumbers_cm-1": "62 74 94 202 209 212 347 358 496 807 810 815", "structure_Å": "F 8.23 1.53 2.62; P 9.36 0.83 1.78; F 10.58 1.31 2.66; F 9.23 -0.61 2.42; F -2.32 6.56 2.66; P -2.12 7.85 1.78; F -0.94 8.48 2.62; F -3.30 8.69 2.42; F -1.35 4.05 2.73; P -0.03 4.38 1.92; F 0.35 5.69 2.73; F 0.92 3.40 2.73; F 5.34 5.06 2.42; P 4.03 4.46 1.78; F 3.99 3.12 2.62; F 3.01 5.28 2.67"}}, {"copies": 5, "per_nm²": 4.5, "each_further_copy_eV": {"rev-vdW-DF2": -0.09, "r²SCAN+rVV10": -0.53, "optB88-vdW": -0.12, "RPBE": 0.84, "range": "1.37 eV, 347% of their mean size (0.44 eV without RPBE)", "signs": "differ, but only by RPBE's"}, "mean_of_all_copies_eV": {"rev-vdW-DF2": -0.78, "r²SCAN+rVV10": -1.25, "optB88-vdW": -0.75, "RPBE": -0.07}, "in_rev-vdW-DF2": {"copies_by_their_bonds": {"P to 1 Co and 1 Si": 3, "P to 1 Co": 2}, "bonds_to_the_slab_Å": {"P–Co": "2.06 to 2.07", "P–Si": "2.76"}, "to_the_nearest_other_copy_Å": "2.61 to 2.72", "mean_bader_charge_e": -0.09, "work_function_eV": 5.23, "largest_move_of_a_slab_atom_Å": 0.55, "the_last_copy_is_bonded": "P to 1 Co", "structure_Å": "F 7.82 1.88 2.41; P 9.02 1.06 1.81; F 10.12 1.54 2.83; F 8.71 -0.31 2.54; F -1.88 6.84 2.83; P -1.75 8.03 1.81; F -0.44 8.67 2.41; F -2.78 8.99 2.54; F -1.38 4.28 2.68; P -0.02 4.38 1.88; F 0.57 5.60 2.68; F 0.74 3.25 2.68; F 5.35 4.46 2.54; P 4.01 4.05 1.80; F 3.90 2.59 2.41; F 3.04 4.75 2.82; F 4.38 7.16 2.76; P 5.65 7.65 1.95; F 5.86 9.00 2.76; F 6.71 6.80 2.76"}}, {"copies": 6, "per_nm²": 5.4, "each_further_copy_eV": {"rev-vdW-DF2": 0.83, "r²SCAN+rVV10": 0.11, "optB88-vdW": 0.82, "RPBE": 2.33, "range": "2.22 eV, 217% of their mean size (0.72 eV without RPBE)", "signs": "agree"}, "mean_of_all_copies_eV": {"rev-vdW-DF2": -0.51, "r²SCAN+rVV10": -1.03, "optB88-vdW": -0.49, "RPBE": 0.33}, "in_rev-vdW-DF2": {"copies_by_their_bonds": {"P to 1 Co": 6}, "bonds_to_the_slab_Å": {"P–Co": "2.05 to 2.07"}, "to_the_nearest_other_copy_Å": "2.48", "mean_bader_charge_e": -0.07, "work_function_eV": 5.17, "largest_move_of_a_slab_atom_Å": 0.56, "the_last_copy's_wavenumbers_cm-1": "138 138 192 196 197 199 392 392 501 814 818 818", "structure_Å": "F 8.45 2.03 2.56; P 9.44 1.10 1.76; F 10.74 1.50 2.56; F 9.14 -0.22 2.56; F -2.21 6.33 2.56; P -1.91 7.65 1.76; F -0.61 8.05 2.56; F -2.90 8.58 2.56; F -1.32 4.03 2.77; P -0.02 4.38 1.95; F 0.34 5.68 2.77; F 0.94 3.42 2.77; F 5.06 4.77 2.56; P 3.77 4.38 1.76; F 3.46 3.05 2.56; F 2.78 5.30 2.56; F 4.35 7.30 2.77; P 5.66 7.65 1.95; F 6.01 8.96 2.77; F 6.61 6.69 2.77; F 6.01 2.40 2.77; P 5.66 1.10 1.95; F 6.61 0.14 2.77; F 4.35 0.75 2.77"}}], "denser_layers": "With 7 copies DFT's relaxations left no such layer: a copy rose out of contact with the slab (6 starts). So the last row is where the search ended, and a real layer may saturate before or after it.", "lower_structures": ["In rev-vdW-DF2, with 6 in the cell, a start in which a copy rose out of contact with the slab ended 0.68 eV a cell lower, so that layer is at best metastable."], "whether_the_methods_agree_on_further_copies": {"margin_eV": 0.05, "on_each_member's_sign": {"agree": 4, "disagree": 2}, "on_each_pair's_order": {"agree": 14, "disagree": 0, "too_close_to_tell": 1}}, "run_times": ["a search for a fragment's layers with the learned potential PET-MAD (144 atoms): 6,274 s on 16 vCPUs (AMD EPYC).", "anneals by molecular dynamics, and relaxations with a learned potential, and not DFT, 8 runs (112 to 140 atoms): 93 to 152 s each on one shared H100.", "relaxations with a learned potential, and not DFT, 8 runs (112 to 140 atoms): 1 to 4 s each on one shared H100.", "rev-vdW-DF2 relaxation of a slab in our DFT code, 27 runs (108 to 140 atoms): 32 to 743 s each on 16 vCPUs (AMD EPYC, Intel Xeon).", "rev-vdW-DF2 single point on a slab in our DFT code, with a search for lower electronic states, 8 runs (108 to 132 atoms): 19 to 603 s each on 16 vCPUs (AMD EPYC).", "r²SCAN+rVV10 single point on a slab in our DFT code, with a search for lower electronic states, 7 runs (108 to 132 atoms): 115 to 313 s each on 16 vCPUs (AMD EPYC).", "optB88-vdW single point on a slab in our DFT code, with a search for lower electronic states, 7 runs (108 to 132 atoms): 45 to 115 s each on 16 vCPUs (AMD EPYC, Intel Xeon).", "RPBE single point on a slab in our DFT code, with a search for lower electronic states, 7 runs (108 to 132 atoms): 34 to 79 s each on 16 vCPUs (AMD EPYC).", "rev-vdW-DF2 force constants of an adsorbate by finite differences in our DFT code, 6 runs (112 to 132 atoms): 420 to 582 s each on 16 vCPUs (AMD EPYC)."]}